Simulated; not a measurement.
{"formula": "Cs3MoS3", "space_group": "C2/m", "property": "spin–orbit splittings at the band edges", "method": {"name": "r²SCAN with spin–orbit coupling", "program": "dft", "known_error": "In our tests on 11 semiconductors with no atom heavier than tellurium, r²SCAN's split-off energies were typically 5% under the measured ones (in Carrier and Wei, arXiv:cond-mat/0403409), while its gaps are usually too narrow, and its spin splittings have had only one test against measurement (Sakano et al., arXiv:1205.3005)."}, "notes": ["The bands, and so the gap, were made self-consistent with spin–orbit coupling, with no atom moved.", "The crystal has an inversion, which with time reversal keeps every level twofold, so no band's spins are split.", "Coordinates of k are in the reciprocal axes of the conventional cell.", "The remaining notes are on the crystal's structure and ground state.", "The gap in r²SCAN+rVV10 is typically 20 to 30% too narrow, by our tests."], "structure": {"cell": {"a": 9.429, "b": 13.556, "c": 8.555, "beta": 117.02}, "sites": [["Cs", "4e", 0.25, 0.25, 0], ["Cs", "4h", 0, 0.1677, 0.5], ["Cs", "4i", 0.2684, 0, 0.3163], ["Mo", "4i", 0.3976, 0, 0.8605], ["S", "4i", 0.1576, 0, 0.8725], ["S", "8j", 0.0854, 0.3603, 0.2843]], "relaxed_in": "r²SCAN+rVV10", "starting_structure": "a guess, made by putting other elements into another crystal's structure, and relaxing or resizing it with learned potentials"}, "values": {"r²SCAN_gap_without_the_coupling_eV": 1.14, "r²SCAN_gap_with_the_coupling_eV": 1.12, "valence_top_at": "zone-boundary point k = (0, 0, 0.5)", "conduction_bottom_at": "near k = (0.75, 0, −0.25)", "valence_spin_splitting_meV": 0, "valence_spin_splitting_coefficient_α_eV_Å": 0, "conduction_spin_splitting_meV": 0, "conduction_spin_splitting_coefficient_α_eV_Å": 0}, "ground_state": {"method": "r²SCAN+rVV10", "program": "dft", "energy_above_hull_meV_per_atom": 0, "magnetic_order": "none"}, "notes_on_the_results": {"notes": ["Without the coupling, neither edge is a threefold level that lies clear of the other bands, so no split-off energy is given."]}, "run_times": {"this_property": ["r²SCAN single point (14 atoms, 3×3×3 k-mesh): 14 s on 4 vCPUs (AMD EPYC).", "r²SCAN single point (14 atoms, 84 k-points): 10 s on 16 vCPUs (Intel Xeon).", "r²SCAN single point with band energies, 2 runs (14 atoms, 3×3×3 k-mesh): 12 s (bands at 71 k-points) and 16 s (bands at 68 k-points) on 16 vCPUs (Intel Xeon).", "r²SCAN single point with band energies (14 atoms, 3×3×3 k-mesh, bands at 11 k-points): 9 s on 4 vCPUs (AMD EPYC).", "r²SCAN+SOC single point with band energies (14 atoms, 3×3×3 k-mesh, with a search for the band edges over many further k-points): 29 s on 16 vCPUs (Intel Xeon).", "Together these used 19 vCPU-minutes."]}}